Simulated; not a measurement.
{"film": "amorphous Ga–Zn oxide (Ga:Zn = 1:1)", "defect": "one F in place of an O", "series": "F atoms in place of O in amorphous Ga–Zn oxide (Ga:Zn = 1:1), from site to site", "method": "Plane-wave PAW DFT in our DFT code, at the one k-point (¼, ¼, ¼) and at the film's own fixed lattice. r²SCAN found the structures, with the middle of a smooth cutoff at 330 eV in the searches and then at 540 eV. HSE06, DD-PBE0 and HISS are single points at those structures, at 510 eV. DD-PBE0 has 1/ε∞ = 0.306 of exact exchange, by the film's calculated ε∞, and HISS is a double range-separated hybrid. An even number of electrons was relaxed without spin, and then tested for a lower magnetic state in r²SCAN, but not in the hybrids. \"HSE06, relaxed\" is no single point, but has each structure converged again in HSE06. At each charge DFT relaxed starting structures about the site. Where a first round of those gave a form of the wanted sort, with an even number of electrons, a learned potential proposed more. The lowest form of that sort was taken, which needn't be the lowest in the cell. Where hops were searched, it then settled, step by step, into any lower minimum that it reaches with its charge kept, either over less than 0.2 eV or, if that minimum is no hop away, by a way no higher than its lowest hop. The film wasn't annealed about it. At +1 it's the ion F⁻ at the chosen O's site, or within 2.5 Å of it. At −1, r²SCAN searched for a form that traps two further electrons on metals, of which one lies within 4.2 Å of that site or of the ion. Where there is none, or the level (+1/−1) lies over the conduction edge, it's a shallow donor as far as this search shows, and any such trap is at most metastable. Its starts had the ion at or beside its site, so that form and level are for an ion that has had no time to diffuse away. Parting into a neutral vacancy and a distant ion is often lower, and is estimated apart, where both were calculated. That adds the vacancy's formation energy to that of the added ion that is its cell's lowest in r²SCAN, with no interaction or barrier. Charge 0 wasn't searched, since all three traps of one electron that we tested gave it to the band in a larger cell. A formation energy has the Fermi level at the same method's conduction edge, counts F from ½F₂ and O from ½O₂ at rest, and has Kumagai and Oba's correction for a charge's images. A level (q/q′) is the Fermi level at which those charges' lowest forms tie. Unless they say otherwise, levels are counted from the same method's conduction edge in the perfect cell, with its atoms at rest, so a positive one is in the band. The valence edge is that cell's highest filled level, and a level under it means that the holes would rather be in the band. Two charges' forms may lie at different places, and what is calculated from both then includes the energy of that move. The edges are from a 2×2×2 mesh through Γ. Electrons that spread over more than a quarter of the atoms are the band's, and give no value. Atoms' charges and spins, lengths and harmonic wavenumbers are r²SCAN's, the last with all but the defect's own atoms held. A free energy adds the ideal gases, those atoms' modes and an O₂'s spin states, less the chosen O's three modes for each O of the film that those atoms include or replace, and no other change in the film's vibrations or edges. To see whether the glass itself had relaxed, each of r²SCAN's forms was undone and relaxed, which can miss a gain. A form one hop away wasn't, and may include one. It's the end of a hop that was recorded, and others may end lower. In, Ga and Zn count as bonded to O, F or N within 2.65, 2.35 and 2.5 Å, and to Cl within 0.35 more. Two anions are bonded within 2.1 Å, or 2.3 with Cl. A metal's count of O leaves out an added O₂. Its bond to O is broken or made if it passes that length by 0.15 Å on both sides. Coordinates are in Å from the middle of the defect's anions, or from the O that has most of a lone hole, as are a form's distances to the chosen site and to other forms. The film's change leaves out any atom that is added or taken out, with its bonds.", "film's_making": "The film is modelled by 8 cubic, periodic and stoichiometric cells of 162 atoms, with no surface and no hydrogen of their own. A learned potential cooled each from a melt, at 10 K/ps from 1,900 to 700 K, at no pressure. r²SCAN relaxed the cells to zero pressure, though a cube keeps a shear stress of about 1 GPa, and aged them: it put a vacancy (neutral, and +2) or a proton at each O, or a hydride beside each metal atom, relaxed, undid that and relaxed again, and kept any form that was over 0.04 eV lower with no O–O or metal–metal bond. A wider search can still find lower ones. A sputtered or ALD film isn't made so, and its structure may differ.", "known_errors": "At 30 sites of ten such defects in three compositions, r²SCAN's search was repeated with up to twice the starts and other random shakes. Of their 55 forms, 51 kept their energy within 0.05 eV. The other four differed by 0.3 to 0.5 eV (20 to 35% of r²SCAN's mean gap), two each way, so a search can miss a lower form. The two that fell were among the five traps beside F or Cl, so the level (+1/−1) may well be too high, there by 0.15 eV. In cells four times as large, relaxed again in r²SCAN at the lower cutoff and with no new search, 55 formation energies moved by 0.13 eV, and 39 levels by 0.12 (root mean squares; both about 9% of that gap). Those of charged added O, of two holes and of two trapped electrons moved by up to 0.5. At the same structures, 16 r²SCAN levels differed in VASP by 0.04 eV, and 47 formation energies by 0.08 (root mean squares; 3 and 6% of that gap). From each method's conduction edge, 27 two-electron levels of added O, and of N, F or Cl in an O's place, lay on average 0.60 eV higher in r²SCAN than in the RPA with G₀W₀'s edge, and 0.42 higher in HSE06 (20 and 14% of G₀W₀'s gap). DD-PBE0's and HISS's differed from the RPA's by 2 and 4% of it (root mean squares).", "lab_check": "No energy or level of this defect in an amorphous film was compared with a measurement, so those and their trends with composition are unchecked. In crystals, the enthalpies of making ZnF₂ and GaF₃ from their metals' oxides and F₂, with O₂ given off, were compared with measured ones, at 298 K and with r²SCAN's harmonic modes. HSE06's were 2.5% off (0.05 eV for each F; a root mean square), within our bar of 0.2 eV, r²SCAN's and DD-PBE0's 3%, and HISS's 6%. In crystalline In₂O₃ and ZnO, r²SCAN's search found no form that traps further electrons. That agrees with measured films of In₂O₃ and (Mg,Zn)O, in which F is a shallow donor, though most of their F gives no carrier. HSE06's gap of amorphous InGaZnO₄ is 21% under measured ones, and DD-PBE0's and HISS's are 8 to 9% over.", "cell": {"atoms": "Ga36 Zn36 O90", "side_Å": 12.66, "film's_density_g/cm³": 5.17}, "site": "cell 6, site 89 (Ga2Zn), an O that was chosen at random, apart from its cell's others", "that_O_in_the_perfect_film": {"its_metals_(and_how_many_O_each_has)": "Ga at 1.83 Å (4 O), Ga at 1.88 Å (4 O), Zn at 1.99 Å (4 O)", "Bader_charge_e": -1.32, "electron's_potential_energy_over_the_mean_at_O_eV": -0.41, "atoms_within_3.5_Å_of_it_xyz": "O 0.00 0.00 0.00; Ga 0.05 0.97 1.56; Ga 0.47 -1.82 0.02; Zn -0.07 0.88 -1.78; Zn -2.50 -1.53 0.11; O 2.92 -0.43 0.05; O -1.05 -2.77 0.11; O 1.73 1.83 1.70; O 1.44 -2.26 -1.48; O 1.87 0.68 -2.34; O 0.02 -0.10 3.12; O -1.18 2.25 1.82; O 1.38 -2.27 1.65; O -2.45 -0.57 1.89; Ga 2.64 -0.89 -1.72; O -1.63 2.09 -1.99; O -2.78 -0.67 -1.72; O -0.42 -0.18 -3.34; Ga 3.12 1.35 0.55"}, "cell's_gap_eV": {"r²SCAN": 1.76, "HSE06": 2.97, "DD-PBE0": 4.23, "HISS": 3.91, "HSE06, relaxed": 2.98}, "calculated_static_permittivity_in_the_correction": 10.8, "charges": [{"charge": "+1", "starting_structures": "26", "it_is": "a fluoride ion", "its_anions": [{"atom": "F", "its_metals_(and_how_many_O_each_has)": "Ga at 1.84 Å (3 O), Zn at 2.08 Å (3 O)", "Bader_charge_e": -0.78}], "from_the_chosen_site_Å": 0.25, "film's_change": {"furthest_move": "Ga by 0.93 Å", "move_over_0.5_Å": "1 Ga and 1 O", "bonds_broken": "1 Zn–O", "bonds_made": "1 Ga–O and 1 Zn–O"}, "atoms_within_3.5_Å_xyz": "F 0.00 0.00 0.00; Ga 0.11 0.80 1.65; Zn 0.01 0.79 -1.92; Zn -2.47 -1.62 0.15; O 1.92 0.44 -2.22; O 1.81 1.60 1.73; O -1.07 2.14 1.79; O 2.98 -0.66 0.12; Ga 0.65 -2.99 0.01; O -1.11 -2.91 0.18; O 0.13 -0.35 3.11; O -2.36 -0.72 1.95; O -1.57 1.89 -2.00; O -2.68 -0.87 -1.69; Ga 2.65 -1.16 -1.62; O 1.54 -2.61 -1.50; O -0.33 -0.43 -3.35; O 1.49 -2.60 1.67; Ga 3.21 1.12 0.58", "its_own_atoms'_wavenumbers_cm⁻¹": [480, 222, 173], "formation_energy_eV": {"r²SCAN": 0.01, "HSE06": 0.33, "DD-PBE0": 0.83, "HISS": 0.66, "HSE06, relaxed": 0.35}, "of_which_the_images'_correction_in_r²SCAN_eV": 0.14, "to_add_for_a_free_energy_eV": {"against": "1 bar of F₂ and 0.2 bar of O₂", "100 °C": -0.07}}, {"charge": "−1", "starting_structures": "48, of which 26 shared their charge with a band, or had no bond to hold it", "it_is": "a fluoride ion, with two electrons trapped near it", "its_anions": [{"atom": "F", "its_metals_(and_how_many_O_each_has)": "Ga at 1.85 Å (3 O), Zn at 2.20 Å (3 O)", "Bader_charge_e": -0.8}], "trapped_electrons": {"of_the_highest_filled_level": "Ga with 3 O has 24% (and gains 0.90 e), Zn with 3 O has 16% (and gains 0.24 e)", "closest_of_those_metals": "Ga–Zn at 2.50 Å, against 3.34 in the perfect film"}, "from_the_chosen_site_Å": 0.38, "film's_change": {"furthest_move": "Ga by 2.12 Å", "move_over_0.5_Å": "1 Ga, 1 Zn and 1 O", "bonds_broken": "1 Ga–O and 2 Zn–O"}, "atoms_within_3.5_Å_xyz": "F 0.00 0.00 0.00; Ga 0.68 -1.72 0.13; Zn 0.23 1.49 -1.61; Zn -2.30 -1.42 0.12; O -0.85 -2.67 0.18; O 2.94 -0.03 0.19; O 1.73 -2.03 -1.33; O -2.27 -0.50 1.86; Zn -1.33 1.11 2.43; Ga 0.51 2.95 0.39; O -0.15 0.20 -3.04; O 1.54 -2.02 1.80; O -2.64 -0.45 -1.62; Ga 2.84 -0.57 -1.59; O 2.17 0.98 -2.33; O 0.01 0.13 3.41; O -0.82 2.87 1.69; Ga -1.48 -0.99 -2.98", "its_own_atoms'_wavenumbers_cm⁻¹": [449, 212, 164], "trapped_electrons'_Kohn–Sham_level_from_the_conduction_edge_eV": {"r²SCAN": -0.85, "HSE06": -1.62, "DD-PBE0": -2.74, "HISS": -2.21, "HSE06, relaxed": -1.67}, "formation_energy_eV": {"r²SCAN": 0.22, "HSE06": 0.03, "DD-PBE0": -0.43, "HISS": -0.11, "HSE06, relaxed": 0.01}, "of_which_the_images'_correction_in_r²SCAN_eV": 0.13, "to_add_for_a_free_energy_eV": {"against": "1 bar of F₂ and 0.2 bar of O₂", "100 °C": -0.08}}], "between_the_charges'_forms_in_r²SCAN_Å": {"+1 and −1": 0.5}, "levels_from_the_conduction_edge_eV": {"(+1/−1)": {"r²SCAN": 0.1, "HSE06": -0.15, "DD-PBE0": -0.63, "HISS": -0.38, "HSE06, relaxed": -0.17}}, "stablest_of_these_charges_at_the_conduction_edge,_before_any_hop": {"r²SCAN": "+1", "HSE06": "−1", "DD-PBE0": "−1", "HISS": "−1", "HSE06, relaxed": "−1"}, "those_methods_agree_on_it": false, "formation_energy_of_this_site's_bare_vacancy,_before_any_settling_elsewhere,_by_charge_eV": {"+2": {"r²SCAN": 5.19, "HSE06": 5.63, "DD-PBE0": 6.73, "HISS": 6.6, "HSE06, relaxed": 5.64}, "0": {"r²SCAN": 4.34, "HSE06": 4.23, "DD-PBE0": 4.33, "HISS": 4.65, "HSE06, relaxed": 4.22}}, "energy_of_filling_it_from_½F₂,_with_electrons_at_the_conduction_edge_eV": {"from charge 0 to +1": {"r²SCAN": -4.33, "HSE06": -3.9, "DD-PBE0": -3.51, "HISS": -3.99, "HSE06, relaxed": -3.87}, "from charge +2 to +1": {"r²SCAN": -5.18, "HSE06": -5.3, "DD-PBE0": -5.9, "HISS": -5.95, "HSE06, relaxed": -5.3}}, "if_it_parts_into_that_vacancy_and_a_distant_ion": {"added_ions_compared_in_this_cell": 2, "formation_energy_of_the_lowest_at_−1_eV": {"r²SCAN": -3.48, "HSE06": -3.49, "DD-PBE0": -4.07, "HISS": -4.06, "HSE06, relaxed": -3.5}, "its_sum_with_the_neutral_vacancy's_eV": {"r²SCAN": 0.85, "HSE06": 0.74, "DD-PBE0": 0.26, "HISS": 0.59, "HSE06, relaxed": 0.72}, "that_sum_over_the_searched_form_at_−1_eV": {"r²SCAN": 0.64, "HSE06": 0.7, "DD-PBE0": 0.69, "HISS": 0.7, "HSE06, relaxed": 0.71}, "level_(+1/−1)_with_that_sum,_from_the_conduction_edge_eV": {"r²SCAN": 0.42, "HSE06": 0.2, "DD-PBE0": -0.28, "HISS": -0.03, "HSE06, relaxed": 0.19}}, "notes": ["At charge −1, the film doesn't go back once the defect is undone, but in r²SCAN stays 0.49 eV over where it began.", "In r²SCAN it's a shallow donor here, unless the ion can leave its site behind, and this form at −1 is at most metastable."], "note_on_the_runs": "A run of rough relaxations has up to four, with the time of all and the steps of the longest.", "run_times": ["rough r²SCAN relaxations of a search, in our DFT code, 31 runs (162 atoms): 56 to 2,792 s each on 4 vCPUs (AMD EPYC, Intel Xeon).", "relaxations with a learned potential, and not DFT (162 atoms): 4 s on one shared H100.", "r²SCAN relaxation and single point, in our DFT code, 4 runs (162 atoms): 168 to 550 s each on 8 vCPUs (AMD EPYC, Intel Xeon).", "single points in HSE06, DD-PBE0, HISS, with the search for lower states, in our DFT code, 3 runs (162 atoms): 37 to 62 s each on one H100.", "HSE06 relaxation and single point, in our DFT code, 3 runs (162 atoms): 20 to 22 s each on one H100.", "r²SCAN force constants by finite differences, in our DFT code, 3 runs (162 atoms): 199 to 938 s each on 8 vCPUs (AMD EPYC, Intel Xeon).", "the molecule F₂ in each method, with its modes, in our DFT code (2 atoms): 326 s on 8 vCPUs (Intel Xeon).", "the molecule O₂ in each method, in our DFT code (2 atoms): 79 s on one H200.", "single points in r²SCAN, HSE06, DD-PBE0, HISS, with the search for lower states, in our DFT code (162 atoms): 131 s on one H100.", "single points in HSE06, with the search for lower states, in our DFT code (162 atoms): 38 s on one H100."]}